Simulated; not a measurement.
{"material": "amorphous SiO₂/largely crystalline HfO₂ with an oxide layer of 75% Lu and 25% Gd", "family": "dipole layers between amorphous silica and largely crystalline hafnia", "design": {"dopant": "Lu", "codopant": "Gd", "share": 25}, "added_cations_1e14_per_cm2": {"Gd": 1.81, "Lu": 5.44}, "method": "Learned potentials made this structure. NEP89 quenched the two films, and PET-MAD relaxed them, and then, with every mass set to 25 u, melted the middle of the stack at 5000 K, held it at 3200 K for 4.5 ps, cooled it to 1400 K in 9 ps and then to 100 K, and relaxed it. r²SCAN in VASP at 420 eV (PAW, Γ point, dipole correction) then relaxed it for up to 12 steps, towards 0.12 eV/Å. Atoms tagged 0 stayed where the potentials put them, and those tagged 2 moved as one body. A threshold shift is the vacuum step of a blank, which is the same stack with a layer of HfO₂, less this stack's. The learned potential is poor for open 4f shells, so it melted Y in place of Gd, and only the DFT relaxation tells the two apart. There Gd is trivalent, with its 4f electrons held in the core, so their levels are left out of the gap. Our DFT code has no PAW file of Eu, Gd or Yb with 4f in the core, so VASP calculated these cells. The undoped ones are our DFT code's.", "check_against_measurements": "This method missed its check: for six elements, differences between mean shifts were 0.32 V off, where 0.25 was allowed and predicting no change gives 0.44. That supports a large change's direction, and not its size. The other quantities are unchecked. Measured with Gd alone, in other stacks: about −0.35 V from a cap of unknown dose, though +0.11 V without the gate's silicon overlayer (Caraveo-Frescas et al., Applied Physics Letters, 2012). No measured shift was compared for Lu.", "limits": "There is no silicon channel, gate metal or fixed charge, and the layer was put at the interface by hand. The potentials have no explicit long-range electrostatics. PET-MAD's energies favour large dipoles more than r²SCAN's do, so it probably exaggerates differences between layers. The slab's free faces can set its gap. The melt's height is fixed by an assumed volume for each oxide, which the added thickness mostly repeats.", "note": "This is one small glass. Its step scatters from glass to glass by 0.6 to 1.2 V, depending on the layer, so only the mean of many is a prediction. A state's shares are of its weight inside VASP's PAW spheres, and another division would give other shares.", "zero_of_the_shifts": "The blank only adds HfO₂ to HfO₂, which should shift nothing, yet its vacuum step lies 0.26 ± 0.05 V from that of the stack with no layer, for an unknown cause. So the zero of these shifts is unsure by about that much, and those from the blank were mostly more negative than the measured ones.", "threshold_shift_of_all_cells_V": {"mean": -0.373, "standard_error": 0.072, "cells": 128, "mean_from_the_stack_with_no_layer": -0.108}, "r2SCAN": {"vacuum_step_hafnia_less_silica_eV": 0.386, "slab_gap_eV": 3.535, "highest_filled_state_shares": {"O": 0.94, "Si": 0.0, "Hf": 0.06, "Lu": 0.0, "Gd": 0.0}, "lowest_empty_state_shares": {"O": 0.45, "Si": 0.19, "Hf": 0.08, "Lu": 0.24, "Gd": 0.05}, "threshold_shift_V": -1.847, "largest_force_left_eV_per_angstrom": 0.188, "dopants": {"Gd": {"effective_coordination_number": 5.99, "oxygen_bond_angstrom": 2.33, "share_of_its_oxygens_on_Si": 0.54, "share_of_its_oxygens_on_Hf": 0.77}, "Lu": {"effective_coordination_number": 5.31, "oxygen_bond_angstrom": 2.212, "share_of_its_oxygens_on_Si": 0.79, "share_of_its_oxygens_on_Hf": 0.38}}, "Si_O_Si_bridges": 36, "oxygens_on_one_Si": 25, "O_O_bonds": 0}, "structure_from_the_learned_potentials": {"cell_angstrom": [10.5, 10.5, 29.0], "elements": "O Si O O O O O O O O O O O Si Si Si O O Si Si O O O O Si Si O Si Si O Si O Si O O O O Si O Si Si O O O Si O O O O O Si O O O O O O O Si O Si O Si O O Si Si Si Si O O O Hf O O Hf Hf O O O O O O O O O O O O Hf O O O Hf O Hf O O O O O O Hf O Hf O O Hf Hf Hf O O Hf O O O Hf Hf O O O O Hf O Hf Hf O Hf O Hf O Hf O O Hf Hf O O O Hf O O O Hf O O O O O O O Lu Lu Lu O O Lu Lu Gd O Gd O O Lu", "tags": "01100111000100001100110111110001100100111000001010010110000111100011001111121122222111212221111211212221112211212222112211212122112221122211121211111111111111111111", "positions_angstrom": [[9.02, 7.674, 5.99], [6.548, 5.928, 14.896], [3.135, 7.36, 10.774], [6.569, 7.898, 8.6], [5.704, 0.952, 7.641], [9.12, 6.537, 12.163], [5.293, 9.461, 15.56], [2.86, 1.419, 9.837], [7.184, 9.766, 6.052], [5.627, 4.313, 5.424], [6.888, 3.154, 7.308], [2.877, 3.955, 10.875], [9.786, 10.264, 5.949], [10.114, 6.482, 6.328], [3.222, 9.884, 6.27], [6.782, 3.162, 5.68], [9.856, 9.027, 17.685], [7.955, 9.225, 15.041], [4.653, 4.762, 6.689], [9.652, 3.538, 5.964], [5.838, 6.029, 10.388], [0.544, 5.906, 14.814], [3.261, 10.345, 7.822], [6.012, 2.393, 9.682], [1.904, 5.19, 14.2], [2.002, 7.785, 9.745], [2.016, 9.502, 9.844], [0.641, 9.445, 13.798], [9.175, 4.836, 8.586], [6.327, 1.685, 5.19], [5.993, 0.391, 6.118], [8.579, 1.827, 10.064], [7.065, 1.333, 10.386], [0.166, 2.249, 5.823], [3.303, 5.57, 6.265], [2.362, 4.339, 15.556], [5.41, 5.811, 7.655], [2.508, 6.942, 6.682], [6.933, 10.3, 9.859], [1.924, 1.806, 17.734], [7.659, 8.961, 9.266], [2.224, 7.022, 8.274], [3.272, 8.268, 6.19], [9.987, 6.098, 7.92], [8.67, 9.215, 6.48], [1.891, 0.118, 5.649], [8.512, 8.38, 10.517], [4.352, 3.371, 7.526], [9.398, 2.884, 12.235], [10.084, 5.055, 5.518], [0.534, 0.724, 6.352], [9.47, 4.363, 10.102], [1.067, 7.062, 5.97], [4.886, 9.511, 12.913], [0.842, 1.302, 16.661], [8.748, 9.251, 8.102], [8.274, 3.358, 5.108], [9.363, 3.619, 7.548], [5.638, 2.512, 8.115], [1.776, 1.117, 19.186], [5.346, 2.4, 12.558], [0.502, 7.455, 10.34], [9.723, 2.844, 10.644], [4.597, 10.316, 5.55], [0.81, 0.624, 7.982], [6.348, 6.304, 8.855], [2.285, 2.478, 11.01], [9.772, 7.762, 11.331], [2.168, 0.381, 8.871], [7.698, 5.417, 8.85], [4.056, 1.794, 11.844], [1.717, 1.518, 12.281], [0.953, 7.829, 16.992], [6.097, 4.422, 15.338], [6.391, 2.732, 17.223], [2.005, 0.807, 23.459], [2.003, 9.772, 19.765], [3.074, 6.076, 13.511], [3.754, 7.206, 23.89], [3.754, 10.012, 23.831], [7.252, 10.014, 23.839], [7.255, 1.956, 23.889], [3.754, 4.763, 23.836], [4.559, 4.618, 17.761], [6.085, 6.547, 13.404], [2.543, 6.171, 18.91], [8.994, 4.81, 21.883], [8.009, 5.096, 14.15], [9.003, 7.531, 22.075], [9.003, 0.809, 23.461], [5.502, 10.058, 21.878], [3.788, 8.969, 20.243], [7.697, 6.747, 15.862], [5.609, 9.555, 19.573], [0.226, 8.94, 20.214], [2.004, 6.057, 23.464], [5.309, 7.974, 18.176], [2.16, 8.926, 18.025], [8.993, 10.058, 21.877], [0.226, 8.642, 15.181], [7.252, 4.765, 23.844], [5.503, 4.809, 21.882], [5.505, 0.808, 23.463], [6.654, 1.443, 11.983], [5.408, 2.878, 18.992], [5.618, 3.958, 12.262], [3.754, 1.954, 23.889], [0.255, 3.394, 22.363], [0.276, 2.423, 13.532], [2.087, 4.488, 19.764], [2.002, 4.805, 21.881], [5.331, 0.953, 19.292], [3.756, 8.643, 22.36], [2.005, 2.279, 22.072], [5.504, 7.53, 22.078], [2.001, 10.054, 21.876], [4.02, 6.538, 17.57], [9.014, 2.984, 19.395], [0.252, 10.013, 23.829], [0.255, 7.206, 23.889], [1.521, 3.452, 17.998], [0.217, 3.654, 20.222], [0.255, 8.642, 22.359], [10.244, 8.693, 12.626], [7.254, 3.399, 22.366], [8.96, 9.646, 19.43], [7.256, 7.207, 23.892], [3.755, 3.394, 22.363], [9.919, 3.316, 15.136], [6.66, 8.453, 16.553], [0.256, 1.954, 23.888], [9.003, 6.06, 23.466], [5.506, 2.281, 22.077], [7.147, 3.297, 20.012], [7.797, 3.318, 15.839], [5.505, 6.058, 23.467], [9.004, 2.282, 22.075], [0.253, 4.764, 23.834], [2.209, 9.308, 13.505], [0.419, 4.392, 16.558], [3.718, 3.464, 20.145], [2.004, 7.528, 22.074], [5.302, 6.779, 15.78], [7.254, 8.648, 22.363], [7.315, 9.718, 17.961], [9.07, 3.692, 17.503], [0.124, 6.086, 17.458], [1.414, 4.017, 13.206], [9.131, 1.08, 19.057], [2.756, 7.249, 16.128], [5.285, 2.011, 14.14], [3.27, 10.276, 11.889], [7.295, 5.33, 12.064], [9.231, 7.013, 14.341], [7.899, 1.484, 15.223], [3.482, 1.882, 17.319], [6.413, 0.06, 14.137], [3.988, 5.54, 11.538], [4.376, 3.237, 15.939], [7.325, 8.799, 20.28], [9.44, 0.125, 16.164], [0.014, 0.416, 14.068], [0.733, 2.534, 10.274], [4.06, 8.019, 14.373]]}, "structure_after_r2SCAN": {"cell_angstrom": [10.5, 10.5, 29.0], "elements": "O Si O O O O O O O O O O O Si Si Si O O Si Si O O O O Si Si O Si Si O Si O Si O O O O Si O Si Si O O O Si O O O O O Si O O O O O O O Si O Si O Si O O Si Si Si Si O O O Hf O O Hf Hf O O O O O O O O O O O O Hf O O O Hf O Hf O O O O O O Hf O Hf O O Hf Hf Hf O O Hf O O O Hf Hf O O O O Hf O Hf Hf O Hf O Hf O Hf O O Hf Hf O O O Hf O O O Hf O O O O O O O Lu Lu Lu O O Lu Lu Gd O Gd O O Lu", "tags": "01100111000100001100110111110001100100111000001010010110000111100011001111121122222111212221111211212221112211212222112211212122112221122211121211111111111111111111", "positions_angstrom": [[9.02, 7.674, 5.99], [6.581, 5.824, 14.748], [3.118, 7.318, 10.774], [6.569, 7.898, 8.6], [5.704, 0.952, 7.641], [9.096, 6.531, 12.04], [5.352, 9.314, 15.405], [2.891, 1.424, 9.799], [7.184, 9.766, 6.052], [5.627, 4.313, 5.424], [6.888, 3.154, 7.308], [2.936, 3.95, 10.872], [9.786, 10.264, 5.949], [10.114, 6.482, 6.328], [3.222, 9.884, 6.27], [6.782, 3.162, 5.68], [9.903, 8.792, 17.544], [8.001, 9.049, 14.834], [4.653, 4.762, 6.689], [9.652, 3.538, 5.964], [5.812, 6.028, 10.359], [0.507, 5.887, 14.742], [3.261, 10.345, 7.822], [6.053, 2.411, 9.669], [1.848, 5.144, 14.121], [2.004, 7.774, 9.742], [2.03, 9.492, 9.835], [0.705, 9.375, 13.72], [9.175, 4.836, 8.586], [6.327, 1.685, 5.19], [5.993, 0.391, 6.118], [8.625, 1.784, 9.994], [7.105, 1.327, 10.342], [0.166, 2.249, 5.823], [3.303, 5.57, 6.265], [2.318, 4.27, 15.453], [5.41, 5.811, 7.655], [2.508, 6.942, 6.682], [6.9, 10.312, 9.799], [1.961, 1.742, 17.535], [7.646, 8.974, 9.254], [2.224, 7.022, 8.274], [3.272, 8.268, 6.19], [9.987, 6.098, 7.92], [8.67, 9.215, 6.48], [1.891, 0.118, 5.649], [8.511, 8.452, 10.512], [4.352, 3.371, 7.526], [9.436, 2.749, 12.194], [10.084, 5.055, 5.518], [0.534, 0.724, 6.352], [9.466, 4.319, 10.088], [1.067, 7.062, 5.97], [4.925, 9.438, 12.794], [0.847, 1.408, 16.402], [8.748, 9.251, 8.102], [8.274, 3.358, 5.108], [9.363, 3.619, 7.548], [5.638, 2.512, 8.115], [1.76, 0.962, 18.93], [5.397, 2.348, 12.505], [0.478, 7.446, 10.244], [9.768, 2.794, 10.614], [4.597, 10.316, 5.55], [0.81, 0.624, 7.982], [6.348, 6.304, 8.855], [2.343, 2.469, 11.008], [9.773, 7.761, 11.26], [2.168, 0.381, 8.871], [7.698, 5.417, 8.85], [4.096, 1.76, 11.784], [1.763, 1.492, 12.256], [1.008, 7.634, 16.84], [6.23, 4.292, 15.213], [6.4, 2.612, 17.143], [2.042, 0.684, 23.241], [2.033, 9.648, 19.558], [3.032, 6.012, 13.43], [3.79, 7.082, 23.673], [3.79, 9.889, 23.614], [7.289, 9.891, 23.621], [7.292, 1.833, 23.672], [3.791, 4.64, 23.619], [4.629, 4.555, 17.619], [5.953, 6.448, 13.276], [2.622, 6.111, 18.747], [9.031, 4.687, 21.665], [7.998, 5.202, 13.898], [9.04, 7.408, 21.858], [9.04, 0.686, 23.244], [5.539, 9.935, 21.66], [3.821, 8.861, 20.039], [7.728, 6.628, 15.762], [5.629, 9.464, 19.417], [0.282, 8.801, 20.028], [2.041, 5.934, 23.246], [5.378, 7.907, 18.008], [2.171, 8.813, 17.821], [9.03, 9.935, 21.659], [0.295, 8.56, 15.085], [7.289, 4.642, 23.627], [5.54, 4.686, 21.664], [5.542, 0.685, 23.245], [6.709, 1.408, 11.936], [5.441, 2.774, 18.898], [5.649, 3.909, 12.206], [3.791, 1.83, 23.671], [0.292, 3.271, 22.146], [0.284, 2.337, 13.528], [2.115, 4.428, 19.583], [2.038, 4.682, 21.663], [5.361, 0.848, 19.111], [3.793, 8.52, 22.142], [2.042, 2.156, 21.854], [5.541, 7.407, 21.86], [2.038, 9.931, 21.658], [4.08, 6.463, 17.438], [9.07, 2.776, 19.317], [0.289, 9.89, 23.611], [0.292, 7.082, 23.671], [1.617, 3.375, 17.861], [0.278, 3.504, 20.034], [0.292, 8.519, 22.141], [10.303, 8.639, 12.547], [7.291, 3.276, 22.148], [9.009, 9.47, 19.261], [7.292, 7.084, 23.674], [3.792, 3.271, 22.145], [9.812, 3.302, 15.006], [6.716, 8.324, 16.414], [0.293, 1.831, 23.67], [9.04, 5.936, 23.249], [5.543, 2.158, 21.859], [7.197, 3.126, 19.88], [7.794, 3.122, 15.82], [5.542, 5.935, 23.249], [9.041, 2.159, 21.857], [0.29, 4.64, 23.616], [2.273, 9.244, 13.415], [0.394, 4.229, 16.474], [3.723, 3.361, 19.955], [2.041, 7.405, 21.856], [5.339, 6.647, 15.646], [7.29, 8.525, 22.145], [7.443, 9.622, 17.727], [9.106, 3.501, 17.448], [0.209, 5.897, 17.401], [1.349, 3.967, 13.13], [9.22, 0.894, 18.854], [2.825, 7.138, 15.975], [5.334, 1.901, 14.067], [3.318, 10.257, 11.853], [7.291, 5.31, 11.938], [9.211, 7.014, 14.219], [7.891, 1.316, 15.149], [3.521, 1.773, 17.132], [6.446, -0.06, 14.032], [4.024, 5.529, 11.551], [4.367, 3.214, 15.799], [7.349, 8.681, 20.072], [9.462, -0.024, 16.114], [0.05, 0.331, 13.973], [0.79, 2.535, 10.243], [4.123, 7.9, 14.248]]}, "run_times": ["melt and quench of 2 cells with the learned potential PET-MAD, 64 runs (164 atoms): 4,223 to 5,994 s each on 4 vCPUs (AMD EPYC).", "r²SCAN relaxation in VASP, 128 runs (164 atoms): 2,207 to 19,687 s each on 16 vCPUs (AMD EPYC, Intel Xeon).", "HSE06 single point in VASP, 4 runs (164 atoms): 1,446 to 2,193 s each on 16 vCPUs (AMD EPYC)."]}